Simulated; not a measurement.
{"formula": "TlScSe2", "space_group": "P6_3/mmc", "property": "spin–orbit splittings at the band edges", "method": {"name": "r²SCAN with spin–orbit coupling", "program": "dft", "known_error": "In our tests on 11 semiconductors with no atom heavier than tellurium, r²SCAN's split-off energies were typically 5% under the measured ones (in Carrier and Wei, arXiv:cond-mat/0403409), while its gaps are usually too narrow, and its spin splittings have had only one test against measurement (Sakano et al., arXiv:1205.3005)."}, "notes": ["The bands, and so the gap, were made self-consistent with spin–orbit coupling, with no atom moved.", "The crystal has an inversion, which with time reversal keeps every level twofold, so no band's spins are split.", "The remaining notes are on the crystal's structure and ground state.", "Without spin–orbit coupling, a narrow gap in r²SCAN+rVV10 of a compound of Sb, Te, Hg or Tl can be too wide as well as too narrow.", "With spin–orbit coupling a gap in r²SCAN+rVV10 is usually too narrow, so it needn't be nearer the real one than the gap without."], "values": {"r²SCAN_gap_without_the_coupling_eV": 0.91, "r²SCAN_gap_with_the_coupling_eV": 0.67, "valence_top_at": "Γ", "conduction_bottom_at": "K", "valence_spin_splitting_meV": 0, "valence_spin_splitting_coefficient_α_eV_Å": 0, "conduction_spin_splitting_meV": 0, "conduction_spin_splitting_coefficient_α_eV_Å": 0}, "structure": {"cell": {"a": 3.918, "c": 15.387}, "sites": [["Tl", "2c", "1/3", "2/3", 0.25], ["Sc", "2a", 0, 0, 0], ["Se", "4f", "1/3", "2/3", 0.598]], "relaxed_in": "r²SCAN+rVV10", "starting_structure": "a calculated one from the Alexandria database"}, "ground_state": {"method": "r²SCAN+rVV10", "program": "dft", "energy_above_hull_meV_per_atom": 0, "magnetic_order": "none"}, "notes_on_the_results": {"notes": ["Without the coupling, neither edge is a threefold level that lies clear of the other bands, so no split-off energy is given."]}, "run_times": {"this_property": ["r²SCAN single point, 2 runs (8 atoms): 7 s (72 k-points) and 17 s (300 k-points) on 4 vCPUs (Intel Xeon).", "r²SCAN single point with band energies, 2 runs (8 atoms, 128 k-points): 10 s (bands at 18 k-points) and 18 s (bands at 79 k-points) on 4 vCPUs (Intel Xeon).", "r²SCAN+SOC single point with band energies (8 atoms, 98 k-points, with a search for the band edges over many further k-points): 4 s on 16 vCPUs (AMD EPYC).", "Together these used 4.5 vCPU-minutes."]}}